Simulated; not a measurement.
{"formula": "Mn2Nb2O7", "space_group": "C2/m", "property": "surface energy and band edges", "of": {"face": "(0 2 1)", "termination": "O, with O at 1.43 Å beneath it as cut"}, "method": {"name": "r²SCAN+U (U = 1.7 eV on Mn) on a slab, with HSE06 for the band edges that are marked so", "program": "dft", "known_error": "Magnets with a gap are untested, and on ten faces of other crystals ionisation energies were on average 0.8 eV too low in r²SCAN and 0.4 eV off in HSE06, and up to 1.7 and 1.1 too low. No slab in those tests had a U."}, "notes": ["The slab was started in the crystal's magnetic order, and no other was tried at the face.", "The band edges are the crystal's own, and leave out the face's states in the gap.", "The moments are sizes, for each element's outermost atoms, however deep those lie. Each is within a sphere whose radius is about 0.4 of its atom's shortest bond, so a change in that bond at the face changes the value by that alone.", "The cut isn't flat, but goes round some atoms.", "The cut breaks 13.0 Mn–O (2.09 to 2.31 Å) bonds per nm², for the two new faces together.", "With a U, the d or f electrons at a face may have several states, and no other was sought.", "The slab is bare and stoichiometric. A learned potential (PET-OMat) chose its cut and starting positions, from which r²SCAN+U relaxed it, with its middle held. A reconstruction may have been missed.", "The remaining notes are on the crystal's structure and ground state.", "In our tests on oxides of divalent Mn or Ni, the gap in r²SCAN with a U was mostly too narrow, by up to 1.8 eV.", "r²SCAN+U can choose the wrong magnetic order, or give one to a crystal that really has none."], "caution": "Some of these results are doubtful; see the notes after them.", "values": {"surface_energy_J_per_m2": 0.69, "ionisation_energy_eV": 7.08, "electron_affinity_eV": 4.44, "ionisation_energy_hse06_eV": 7.71, "electron_affinity_hse06_eV": 4.14, "gap_at_face_eV": 2.05, "filled_surface_states_above_valence_top_eV": 0.59, "tensile_surface_stress_averaged_over_directions_N_per_m": -0.3, "outer_atoms_move_out_from_slab_middle_A": {"O": -0.12}, "moment_within_spheres_of_topmost_atoms_μB": {"Mn": 4.02}, "their_moment_within_spheres_in_the_crystal_μB": {"Mn": 4.17}}, "structure": {"cell": {"a": 6.684, "b": 8.946, "c": 5.345, "beta": 101.48}, "sites": [["Mn", "4g", 0, 0.3112, 0], ["Nb", "4i", 0.2536, 0, 0.3937], ["O", "2c", 0, 0, 0.5], ["O", "4i", 0.4368, 0, 0.7204], ["O", "8j", 0.2272, 0.1722, 0.2035]], "relaxed_in": "r²SCAN+U (U = 1.7 eV on Mn)", "starting_structure": "a calculated one from the Alexandria database", "slab": {"atoms": 110, "thickness_A": 17.0, "surface_cell": {"a": 6.68, "b": 13.94, "gamma": 81.2}}}, "ground_state": {"method": "r²SCAN+U", "program": "dft", "energy_above_hull_meV_per_atom": 46, "magnetic_order": "antiferromagnetic"}, "notes_on_the_results": {"notes": ["The surface stress isn't converged with thickness: a thinner slab gives 0.0 N/m."]}, "run_times": {"this_property": ["The learned potential PET-OMat, first guess at the structure, which DFT may not use (22 atoms): 9 s on 4 vCPUs (AMD EPYC).", "The learned potential PET-OMat, screening and relaxations of candidate slabs, 4 runs: from 2.7 min (at most 96 atoms, 1 face) to 11 min (at most 96 atoms, 10 faces) on 16 vCPUs, summing to 22 min.", "r²SCAN+U relaxation in a fixed cell, 5 runs (6 k-points, spin-polarised, cell with vacuum): from 32 s (66 atoms, 5 steps) to 2.7 min (110 atoms, 8 steps) on 16 vCPUs (AMD EPYC), summing to 7.1 min.", "r²SCAN+U single point, 9 runs (spin-polarised): from 10 s (22 atoms, 40 k-points) to 91 s (110 atoms, 6 k-points, cell with vacuum) on 16 vCPUs, summing to 5.6 min.", "r²SCAN+U single point (22 atoms, 36 k-points, spin-polarised): 18 s on 4 vCPUs (Intel Xeon).", "r²SCAN+U single point with band energies, 2 runs (110 atoms, 6 k-points, bands at 17 k-points, spin-polarised, cell with vacuum): 2.1 to 4.0 min each on 16 vCPUs (AMD EPYC).", "r²SCAN+U single point with band energies (22 atoms, 30 k-points, bands at 1 k-point, spin-polarised): 19 s on 4 vCPUs (Intel Xeon).", "HSE06 single point with band energies (22 atoms, 30 k-points, bands at 5 k-points, spin-polarised): 69 s on 16 vCPUs (AMD EPYC).", "HSE06 single point, 2 runs (66 atoms, spin-polarised, cell with vacuum): 1.9 min (2 k-points) and 2.6 min (4 k-points) on 16 vCPUs (AMD EPYC).", "Together these used 13 vCPU-hours.", "These runs were for 3 cuts of its faces together."]}}